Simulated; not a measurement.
{"formula": "Ti3GeC2", "space_group": "P6_3/mmc", "property": "electric field gradients and quadrupole couplings", "method": {"name": "r²SCAN", "program": "dft", "known_error": "In our tests on 74 crystals, 83 quadrupole couplings of various elements lay typically 10% from the measured ones, and within 25% four times in five, though small ones can be far off."}, "notes": ["The gradients are for atoms at rest. Vzz is the tensor's principal value of largest size. A coupling is the size of eQVzz/h, for the isotope's tabulated quadrupole moment Q (Stone, IAEA, INDC(NDS)-0833, 2021). A site's number counts its element's sites in the structure's order."], "caution": "Some of these results are doubtful; see the notes after them.", "structure": {"cell": {"a": 3.09, "c": 17.803}, "sites": [["Ti", "2a", 0, 0, 0], ["Ti", "4f", "1/3", "2/3", 0.1328], ["Ge", "2b", 0, 0, 0.25], ["C", "4f", "1/3", "2/3", 0.572]], "relaxed_in": "r²SCAN", "starting_structure": "a calculated one from the Materials Project"}, "values": {"sites": {"Ti1": {"Vzz_1e21_V_per_m2": -0.23, "asymmetry": 0.0, "Vzz_axis": "along c", "isotope": "49Ti", "quadrupole_coupling_size_MHz": 1.34, "highest_NQR_line_MHz": 0.288}, "Ti2": {"Vzz_1e21_V_per_m2": 1.67, "asymmetry": 0.0, "Vzz_axis": "along c", "isotope": "49Ti", "quadrupole_coupling_size_MHz": 9.95, "highest_NQR_line_MHz": 2.13}, "Ge": {"Vzz_1e21_V_per_m2": -21.4, "asymmetry": 0.0, "isotope": "73Ge", "quadrupole_coupling_size_MHz": 101, "highest_NQR_line_MHz": 16.9}, "C": {"Vzz_1e21_V_per_m2": 0.34, "asymmetry": 0.0}}}, "ground_state": {"method": "r²SCAN", "program": "dft", "energy_above_hull_meV_per_atom": 0, "magnetic_order": "none"}, "notes_on_the_results": {"notes": ["At Ge and C, a coarser mesh of k-points may change the gradient by up to a quarter, or by 0.04 × 10²¹ V/m² where it is small."]}, "run_times": {"this_property": ["r²SCAN single point with electric field gradients (12 atoms, 1,764 k-points): 5 s on 16 vCPUs (AMD EPYC).", "r²SCAN single point with electric field gradients (12 atoms, 768 k-points): 6 s on 4 vCPUs (AMD EPYC).", "Together these used 1.7 vCPU-minutes."]}}